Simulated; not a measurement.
{"formula": "Na2Pb3Cl8", "space_group": "C2/m", "property": "effective masses", "method": {"name": "r²SCAN+rVV10 without spin–orbit coupling or phonons, as the bare bands' conductivity masses, averaged over each edge's carriers at 300 K", "program": "The DFT code and BoltzTraP2 26.3.1"}, "notes": ["A carrier's mass is the harmonic mean over directions.", "The distance to the next band is the least at one k-point, among the states within 0.1 eV of the edge.", "Spin–orbit coupling on its heavy atoms can change the masses markedly.", "Coordinates of k are in the reciprocal axes of the conventional cell.", "The remaining notes are on the crystal's structure and ground state.", "Without spin–orbit coupling, the gap in r²SCAN+rVV10 of a halide of Tl or Pb is typically about 10% too narrow.", "With spin–orbit coupling a gap in r²SCAN+rVV10 is usually too narrow, so it needn't be nearer the real one than the gap without."], "caution": "Some of these results are doubtful; see the notes after them.", "values": {"electron_mass_mₑ": 0.67, "electron_masses_by_direction_mₑ": {"along b": 0.45, "at 5° from c": 0.57, "at 5° from the normal to the bc plane": 1.9}, "electron_density_of_states_mass_mₑ": 0.75, "effective_density_of_conduction_states_at_300_K_per_cm3": 1.6e+19, "conduction_bottom_at": "zone-boundary point k = (1, 0, 0)", "distance_to_the_next_conduction_band_eV": 0.5, "hole_mass_mₑ": 5.0, "hole_masses_by_direction_mₑ": {"at 18° from a": 2.5, "along b": 8.1, "at 18° from the normal to the ab plane": 13}, "hole_density_of_states_mass_mₑ": 5.5, "effective_density_of_valence_states_at_300_K_per_cm3": 3.2e+20, "valence_top_at": "zone-boundary point k = (1, 0, 0)", "distance_to_the_next_valence_band_eV": 0.06}, "structure": {"cell": {"a": 12.776, "b": 8.362, "c": 7.131, "beta": 91.79}, "sites": [["Na", "4i", 0.2843, 0, 0.9933], ["Pb", "2a", 0, 0, 0], ["Pb", "4h", 0, 0.2524, 0.5], ["Cl", "4i", 0.1357, 0, 0.3271], ["Cl", "4i", 0.3875, 0, 0.664], ["Cl", "8j", 0.136, 0.231, 0.8343]], "relaxed_in": "r²SCAN+rVV10", "starting_structure": "a calculated one from the Alexandria database"}, "ground_state": {"method": "r²SCAN+rVV10", "program": "dft", "energy_above_hull_meV_per_atom": 86, "magnetic_order": "none"}, "notes_on_the_results": {"notes": ["The remaining notes are on the crystal's structure and ground state.", "The crystal's relaxation moved far from the starting structure."], "on_the_method": {"known_error": "We have no test on bands as narrow as its holes', whose masses depend strongly on the functional, and whose real carriers often hop as small polarons."}}, "run_times": {"this_property": ["r²SCAN+rVV10 single point with band energies, 5 runs (13 atoms, 30 k-points): from 12 s (bands at 46 k-points) to 28 s (bands at 320 k-points) on 16 vCPUs (Intel Xeon), summing to 1.7 min.", "BoltzTraP2, band interpolation and Boltzmann transport (13 atoms, 4 bands, 553 irreducible k-points): 4 s on 4 vCPUs (AMD EPYC).", "Together these used 27 vCPU-minutes."]}}